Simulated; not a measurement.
{"formula": "HfNbS4", "space_group": "C2/m", "property": "orbital make-up of the electronic states", "method": {"name": "r²SCAN+rVV10, with Löwdin's projections of the states", "program": "our DFT code", "known_error": "In our tests on 61 crystals, our DFT code and VASP agreed within 0.05 eV on a centre and 1 point on a share nine times in ten, but another choice of orbitals often changes a share by 10 to 60% of itself, and typically moves a centre by 0.1 eV, or by 0.3 for an early metal's d and 0.7 for a metal's p."}, "notes": ["Our DFT code projects the states on free atoms' orbitals, made orthogonal by Löwdin's method, and our own script averages over energy, so counts and shares are approximate.", "A shell's centre is the mean energy of the middle 80% of its filled states, over all its element's atoms, and its marks are the means around their 10% and 90% points. Its count includes its share of the bonds, so a formally empty shell has one too.", "Energies are from the Fermi level, and states are counted down to −17 eV. A shell may have gaps between its marks, so its centre is a mean and needn't be a level. Weight in a distant band can pull a mark far out, and the centre too.", "Densities of states are of both spins, and are converged to about 5%, except beside narrow peaks and in dips. Those at the Fermi level are averaged over about 0.1 eV, so beside a steep edge they take in its tail.", "The rest of the states lies in shells that aren't named, such as most elements' outer s, or in no orbital, as between the atoms. Most metals' empty p shells aren't projected on, so their neighbours' counts and shares take in part of that weight.", "These states are calculated without spin–orbit coupling, which would split Hf 5d."], "values": {"filled_shells": {"Hf 5d": {"electrons_per_atom": 2.7, "centre_eV": null, "lower_mark_eV": null, "upper_mark_eV": -2.0}, "Nb 4d": {"electrons_per_atom": 3.9, "centre_eV": null, "lower_mark_eV": null, "upper_mark_eV": -0.6}, "S 3p": {"electrons_per_atom": 4.5, "centre_eV": -3.64, "lower_mark_eV": -5.4, "upper_mark_eV": -1.9}}, "states_at_the_fermi_level_per_eV_per_atom": 0.39, "mean_states_per_eV_per_atom_in_ranges_from_the_fermi_level": {"−1.5 to 0 eV": 0.17, "−0.3 to 0 eV": 0.37, "0 to 0.3 eV": 0.48, "0 to 1.5 eV": 0.53}, "shares_at_the_fermi_level_percent": {"Nb 4d": 54, "S 3p": 26, "Hf 5d": 14, "the rest": 6}, "states_at_the_fermi_level_per_eV_per_atom_of_its_element": {"Hf 5d": 0.33, "Nb 4d": 1.28, "S 3p": 0.15}}, "structure": {"cell": {"a": 13.28, "b": 3.484, "c": 6.078, "beta": 117.53}, "sites": [["Hf", "2a", 0, 0, 0], ["Nb", "2d", 0, 0.5, 0.5], ["S", "4i", 0.1261, 0, 0.4646], ["S", "4i", 0.3733, 0, 0.0456]], "relaxed_in": "r²SCAN+rVV10", "starting_structure": "a calculated one from the Alexandria database"}, "ground_state": {"method": "r²SCAN+rVV10", "program": "our DFT code", "energy_above_hull_meV_per_atom": 65, "magnetic_order": "none"}, "notes_on_the_results": {"notes": ["Part of Hf 5d lies far down, among the s bands, which pull its lower mark down to −12.6 eV, and can pull its centre too, which comes out at −4.82 eV, so neither is given as a value.", "Part of Nb 4d lies far down, among the s bands, which pull its lower mark down to −9.8 eV, and can pull its centre too, which comes out at −4.03 eV, so neither is given as a value.", "Within 1.5 eV of the Fermi level the density of states, per eV and atom and averaged over about 0.1 eV, is highest (0.64) at +0.95 eV. Within 1.5 eV of the Fermi level it is lowest (0.002) at −0.85 eV."]}, "run_times": {"this_property": ["Our DFT code, r²SCAN+rVV10 single point with density of states (6 atoms, 847 k-points, 4,800-point k-mesh for the density of states): 32 s on 16 vCPUs (AMD EPYC)."]}}